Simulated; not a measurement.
{"formula": "Gd4Mo4O11", "space_group": "Pbam", "property": "electric field gradients and quadrupole couplings", "method": {"name": "r²SCAN+U (U = 2.7 eV on Mo)", "program": "dft", "known_error": "In our tests on 74 crystals, none a known magnet or with a U, 83 quadrupole couplings lay typically 10% from the measured ones, but small ones can be far off, and in four salts with nearly degenerate d orbitals Fe's Mössbauer splittings were mostly 1.6 to 3 times too large."}, "notes": ["The gradients are for atoms at rest. Vzz is the tensor's principal value of largest size. A coupling is the size of eQVzz/h, for the isotope's tabulated quadrupole moment Q (Stone, IAEA, INDC(NDS)-0833, 2021). A site's number counts its element's sites in the structure's order.", "Spin–orbit coupling is left out, which can move the gradients at and beside Gd. In our tests it moved some heavy elements' by next to nothing, and Bi's in Bi₂Se₃ by over half.", "The gradient at Gd1, Gd2, Gd3 and Gd4 is less sure than the known error says: in our tests on three metals, Gd's was 0.4 to 1.6 times the measured one.", "The remaining notes are on the crystal's structure and ground state.", "The gap in r²SCAN+U may be too narrow, but a U on Mo or W can also open a gap in a crystal that is really a metal.", "r²SCAN+U can choose the wrong magnetic order, or give one to a crystal that really has none."], "caution": "Some of these results are doubtful; see the notes after them.", "values": {"sites": {"Gd1": {"Vzz_1e21_V_per_m2": 3.97, "asymmetry": 0.69, "isotope": "155Gd", "quadrupole_coupling_size_MHz": 122, "highest_NQR_line_MHz": 65.6}, "Gd2": {"Vzz_1e21_V_per_m2": 12.4, "asymmetry": 0.33, "isotope": "155Gd", "quadrupole_coupling_size_MHz": 380, "highest_NQR_line_MHz": 194}, "Gd3": {"Vzz_1e21_V_per_m2": -14.1, "asymmetry": 0.97, "isotope": "155Gd", "quadrupole_coupling_size_MHz": 432, "highest_NQR_line_MHz": 247}, "Gd4": {"Vzz_1e21_V_per_m2": -15.5, "asymmetry": 0.73, "isotope": "155Gd", "quadrupole_coupling_size_MHz": 476, "highest_NQR_line_MHz": 258}, "Mo1": {"Vzz_1e21_V_per_m2": -2.46, "asymmetry": 0.13, "isotope": "95Mo", "quadrupole_coupling_size_MHz": 1.31, "highest_NQR_line_MHz": 0.391}, "Mo2": {"Vzz_1e21_V_per_m2": 3.77, "asymmetry": 0.9, "isotope": "95Mo", "quadrupole_coupling_size_MHz": 2.01, "highest_NQR_line_MHz": 0.54}, "Mo3": {"Vzz_1e21_V_per_m2": -3.24, "asymmetry": 0.67, "isotope": "95Mo", "quadrupole_coupling_size_MHz": 1.72, "highest_NQR_line_MHz": 0.481}, "O1": {"Vzz_1e21_V_per_m2": -0.96, "asymmetry": 0.6, "isotope": "17O", "quadrupole_coupling_size_MHz": 0.592, "highest_NQR_line_MHz": 0.167}, "O2": {"Vzz_1e21_V_per_m2": 1.35, "asymmetry": 0.69, "isotope": "17O", "quadrupole_coupling_size_MHz": 0.838, "highest_NQR_line_MHz": 0.233}, "O3": {"Vzz_1e21_V_per_m2": 1.31, "asymmetry": 0.69, "Vzz_axis": "at 30° to its shortest bond (to Mo)", "isotope": "17O", "quadrupole_coupling_size_MHz": 0.812, "highest_NQR_line_MHz": 0.226}, "O4": {"Vzz_1e21_V_per_m2": 1.29, "asymmetry": 0.34, "Vzz_axis": "at 47° to its shortest bond (to Mo)", "isotope": "17O", "quadrupole_coupling_size_MHz": 0.801, "highest_NQR_line_MHz": 0.235}, "O5": {"Vzz_1e21_V_per_m2": 1.15, "asymmetry": 0.37, "Vzz_axis": "at 40° to its shortest bond (to Mo)", "isotope": "17O", "quadrupole_coupling_size_MHz": 0.711, "highest_NQR_line_MHz": 0.208}, "O6": {"Vzz_1e21_V_per_m2": 1.03, "asymmetry": 0.64, "isotope": "17O", "quadrupole_coupling_size_MHz": 0.64, "highest_NQR_line_MHz": 0.18}, "O7": {"Vzz_1e21_V_per_m2": -4.16, "asymmetry": 0.38, "Vzz_axis": "at 84° to its shortest bond (to Mo)", "isotope": "17O", "quadrupole_coupling_size_MHz": 2.58, "highest_NQR_line_MHz": 0.752}, "O8": {"Vzz_1e21_V_per_m2": 4.42, "asymmetry": 0.52, "Vzz_axis": "towards a neighbouring Mo", "isotope": "17O", "quadrupole_coupling_size_MHz": 2.74, "highest_NQR_line_MHz": 0.785}}}, "structure": {"cell": {"a": 10.895, "b": 16.175, "c": 5.854}, "sites": [["Gd", "4g", 0.0821, 0.0975, 0], ["Gd", "4g", 0.179, 0.7755, 0], ["Gd", "4h", 0.1026, 0.2365, 0.5], ["Gd", "4h", 0.1134, 0.9209, 0.5], ["Mo", "4g", 0.0988, 0.4278, 0], ["Mo", "4h", 0.0938, 0.4335, 0.5], ["Mo", "8i", 0.1363, 0.5877, 0.2513], ["O", "4e", 0, 0, 0.2533], ["O", "4g", 0.0463, 0.6578, 0], ["O", "4g", 0.2334, 0.5203, 0], ["O", "4h", 0.0415, 0.6559, 0.5], ["O", "4h", 0.2339, 0.521, 0.5], ["O", "8i", 0.0343, 0.8267, 0.2514], ["O", "8i", 0.1928, 0.3609, 0.259], ["O", "8i", 0.2292, 0.174, 0.2383]], "relaxed_in": "r²SCAN+U (U = 2.7 eV on Mo)", "starting_structure": "a measured one from the Crystallography Open Database"}, "ground_state": {"method": "r²SCAN+U", "program": "dft", "energy_above_hull_meV_per_atom": 112, "magnetic_order": "antiferromagnetic"}, "notes_on_the_results": {"notes": ["By Löwdin's projections, O2's p orbital along the axis of Vzz holds 1.63 electrons, and the two across it 1.66 each on average; O7's p orbital along the axis of Vzz holds 1.74 electrons, and the two across it 1.63 each on average; O8's p orbital along the axis of Vzz holds 1.59 electrons, and the two across it 1.70 each on average. These counts move charge from anions to cations, so they compare only between sites with like neighbours, and to about 0.03 electron. In our tests an imbalance of under 0.2 electron followed the gradient poorly.", "The gradients are those of the magnetic state, whose order, uneven filling of the orbitals or slight distortion can give a site a gradient or an asymmetry that the structure's symmetry forbids. Where it makes a site's atoms differ, the largest is given. Vzz runs from −3.24 to −2.63 at Mo3. An NQR line leaves out the hyperfine field of that order, which would split it.", "Where the asymmetry is near 1, Vzz's sign and axis say little.", "The remaining notes are on the crystal's structure and ground state.", "The lowest calculated mixture of competing phases rests on the fitted energy of Mo, with which that metal's compounds are usually off by 0.1 eV for each of its atoms, and seldom by over 0.3. Alloys and other metal-rich compounds of Mo are left out in r²SCAN+U, and one of them might lower the mixture.", "In its magnetic order, a distortion shifts atoms by up to 0.04 Å, which is averaged out in the structure that is given.", "The electrons with a U may settle in several states, and this is the lowest that a search found in this cell.", "A U works against bonds between atoms of Mo or W, and favours moments in their place: in our tests with r²SCAN, it removed the pairs of MoO₂'s measured structure, and took the real La₂Mo₂O₇ from 9 to 67 meV per atom above the hull. Here such atoms have moments and lie near enough to bond, so those moments, the structure and any gap may be false, and the crystal may seem more stable than it is."]}, "run_times": {"this_property": ["r²SCAN+U single point with electric field gradients (76 atoms, 40 k-points, spin-polarised): 74 min on 16 vCPUs (AMD EPYC).", "r²SCAN+U single point (76 atoms, 40 k-points, spin-polarised): 20 min on 32 vCPUs (AMD EPYC).", "Together these used 31 vCPU-hours."]}}